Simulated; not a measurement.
{"formula": "YS2", "space_group": "Pnma", "property": "orbital make-up of the electronic states", "method": {"name": "r²SCAN, with Löwdin's projections of the states", "program": "our DFT code", "known_error": "In our tests on 61 crystals, our DFT code and VASP agreed within 0.05 eV on a centre and 1 point on a share nine times in ten, but another choice of orbitals often changes a share by 10 to 60% of itself, and typically moves a centre by 0.1 eV, or by 0.3 for an early metal's d and 0.7 for a metal's p."}, "notes": ["Our DFT code projects the states on free atoms' orbitals, made orthogonal by Löwdin's method, and our own script averages over energy, so counts and shares are approximate.", "A shell's centre is the mean energy of the middle 80% of its filled states, over all its element's atoms, and its marks are the means around their 10% and 90% points. Its count includes its share of the bonds, so a formally empty shell has one too.", "Energies are from the valence-band top, and states are counted down to −17 eV. A shell may have gaps between its marks, so its centre is a mean and needn't be a level. Weight in a distant band can pull a mark far out, and the centre too.", "The shares of the highest filled and the lowest empty state are means over any states that are degenerate with them. Those within 0.3 eV can differ, since a flatter band nearby can outweigh that state.", "The rest of the states lies in shells that aren't named, such as most elements' outer s, or in no orbital, as between the atoms. Most metals' empty p shells aren't projected on, so their neighbours' counts and shares take in part of that weight.", "The d shell of Y is wide enough to take in part of the neighbours' states, so its weight in the filled states can be too high."], "caution": "The crystal's structure or ground state is in some doubt; see the notes after the results.", "values": {"filled_shells": {"Y 4d": {"electrons_per_atom": 1.8, "centre_eV": null, "lower_mark_eV": null, "upper_mark_eV": -1.9}, "S 3p": {"electrons_per_atom": 4.6, "centre_eV": -3.32, "lower_mark_eV": -5.9, "upper_mark_eV": -1.5}}, "shares_within_0.3_eV_of_the_valence_band_top_percent": {"S 3p": 89, "Y 4d": 5, "the rest": 6}, "shares_within_0.3_eV_of_the_conduction_band_bottom_percent": {"Y 4d": 89, "S 3p": 3, "the rest": 8}, "shares_of_the_highest_filled_state_percent": {"S 3p": 90, "Y 4d": 5, "the rest": 6}, "shares_of_the_lowest_empty_state_percent": {"Y 4d": 90, "S 3p": 1, "the rest": 8}}, "structure": {"cell": {"a": 7.806, "b": 15.784, "c": 3.945}, "sites": [["Y", "8d", 0.1291, 0.1119, 0.2181], ["S", "4c", 0.105, 0.25, 0.6617], ["S", "4c", 0.3888, 0.25, 0.1569], ["S", "8d", 0.1253, 0.5655, 0.2404]], "relaxed_in": "r²SCAN", "starting_structure": "a guess, made by putting other elements into another crystal's structure, and relaxing or resizing it with learned potentials"}, "ground_state": {"method": "r²SCAN", "program": "our DFT code", "energy_above_hull_meV_per_atom": 24, "magnetic_order": "none"}, "notes_on_the_results": {"notes": ["Part of Y 4d lies far down, among the s bands, which pull its lower mark down to −12.6 eV, and can pull its centre too, which comes out at −4.42 eV, so neither is given as a value.", "The remaining notes are on the crystal's structure and ground state.", "Another structure of this formula, one from OQMD in space group C2/m, lies 22 meV per atom below the crystal.", "At its size, the gap in r²SCAN is typically 20 to 40% too narrow, by our tests, and can be under half the real one."]}, "run_times": {"this_property": ["Our DFT code, r²SCAN single point with density of states (24 atoms, 96 k-points, 392-point k-mesh for the density of states): 48 s on 16 vCPUs (AMD EPYC)."]}}